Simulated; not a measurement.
{"property": "adsorption energy", "adsorbate": "MeSO3H", "adsorbate_name": "methanesulfonic acid", "adsorbate_formula": "CH4O3S", "surface": "TiN(111), with a full layer of NH in the places of the next N", "series": ["Adsorption of MeSO3H on TiN(111), changing how the surface is ended"], "definition": "The energy of the slab with one adsorbate, less those of the relaxed clean slab and the free adsorbate, so that a negative one means binding. It has no zero-point, thermal or spin–orbit term.", "method": "Plane-wave PAW DFT, with a dipole correction and Gaussian smearing of 0.2 eV, extrapolated to none. r²SCAN+rVV10 relaxed the slabs at a cutoff of 570 eV with a shifted 2×2 mesh, and their energies are single points with a shifted 3×3 mesh. rev-vdW-DF2 and vdW-DF2 each relaxed the lowest structure and its references again, with no search of its own (so a looser form may be lower in it) and with the slab scaled to its own lattice, at 510 eV (570 for vdW-DF2). The free adsorbate is in a box, at Γ with 0.01 eV of smearing, relaxed from a conformer that the learned potential OrbMol chose. The DFT code's cutoffs are the middle of a smooth edge, and its single points have its search for lower electronic states. The slab's runs have no spin.", "slab": "The slab was cut from the bulk crystal, with 7 atomic layers, of which 4 are Ti. The lowest 3 are held at the bulk's places. A held layer of O covers its back. Its cell has 48 Ti, 48 N, 12 H and 12 O, and one adsorbate on one side, which is 1.08 per nm².", "search": "The learned potential PET-MAD with D3 and another learned potential proposed poses from 240 starts and 48 further moves. DFT took a few steps in 13 trials, and went on to relax 7. The search was for the whole molecule, and didn't look for its reactions, whose products may lie much lower. Starts were put in contact, so a barrier may lie between the gas and a structure here.", "known_errors": "This sort of face wasn't checked against measurements. On others r²SCAN+rVV10 mostly bound small adsorbates too strongly, with mean errors of 23% for atoms, radicals and CO on bare metals, 31% for other molecules there and 41% on bare conducting compounds. Against the RPA on its own structures, on Cu, Ru, Mo and TiN, r²SCAN+rVV10 bound molecules more strongly by 0.42 eV on average (44%, in 38 cases), and atoms and radicals by 0.45 eV (12%, in 17). rev-vdW-DF2 did so by 21% and 13%. In 70 random cases, two searches that were at least as thorough as this one differed by over 0.05 eV in five (by up to 1.2 eV, or about 50%), and in a sixth only one of them found a minimum with the molecule whole. So a lower structure is missed in a few per cent or more. In 25 cases, 1.3 to 2 times the area moved the energy by 0.02 eV on average (1%), and 0.19 at most. On ten metallic faces two more held layers moved CO's and O's energies by 0.06 eV on average (2%), and by 0.13 at most.", "notes": ["The full, ordered layer is an idealised ending."], "adsorption_energy_eV": {"r²SCAN+rVV10": -0.79, "rev-vdW-DF2": -0.67, "vdW-DF2": -0.53}, "agreement": "The 3 functionals agree on the sign. They span 0.26 eV, or 33% of r²SCAN+rVV10's value.", "lower_product_from_another_start": {"about": "So in r²SCAN+rVV10 the whole adsorbate is at best metastable. The barrier to this wasn't calculated and may be high, and other products may lie lower.", "binding": "It is split into CH3O3S (with no bond to the surface) and H (bonded to the surface's N). Within the adsorbate 1 O–H bond opened.", "energy_from_the_same_zero_eV": {"r²SCAN+rVV10": -1.34, "rev-vdW-DF2": -1.18, "vdW-DF2": -1.03}}, "log10_of_the_desorption_rate_per_s": {"about": "Only an estimate, which takes the binding energy for the barrier. Its prefactor of 1e16 per second is assumed, and could be off by two or three powers of ten. Each 0.1 eV of error in the energy is about another, and r²SCAN+rVV10 mostly binds too strongly, so the true rate is probably higher, and may lie outside the range. A reaction may come first.", "150 °C": {"r²SCAN+rVV10": 7, "range_over_the_functionals": [7, 10]}, "300 °C": {"r²SCAN+rVV10": 9, "range_over_the_functionals": [9, 11]}}, "in_r²SCAN+rVV10": {"geometry": {"about": "A bond here is a distance within 0.4 Å of the sum of two covalent radii, or 0.3 Å with H.", "binding": "No atom of it is within bonding distance of the surface. It donates 1 hydrogen bond and accepts 1 hydrogen bond.", "hydrogen_bonds_ang": [{"adsorbate O–H···N": 1.69}, {"surface N–H···O": 2.15}], "height_of_its_lowest_O_over_the_outermost_N_ang": 2.35, "its_most_changed_bonds_free_and_adsorbed_ang": {"O–H": [[0.967, 1.027]], "S–O": [[1.607, 1.569], [1.432, 1.444], [1.424, 1.426]]}, "largest_move_in_the_slab_but_for_H_ang": {"N": 0.05}, "shortest_distance_to_its_periodic_images_ang": 7.25}, "parts_of_the_energy_eV": {"straining_the_slab": 0.24, "straining_the_adsorbate": 0.13, "joining_the_two_in_those_shapes": -1.16}, "rVV10's_term_within_the_whole_eV": -0.31, "bader_charges_e": {"net_on_the_adsorbate's_atoms": -0.08, "at_its_closest_bonds_before_and_after": {"adsorbate H (which had bonds to 1 O)": [0.62, 0.63], "surface N (which had bonds to 1 H and 3 Ti)": [-1.45, -1.52], "surface H (which had bonds to 1 N)": [0.35, 0.4], "adsorbate O (which had bonds to 1 S)": [-1.38, -1.4]}}, "dipole_of_the_free_adsorbate_debye": 3.8, "work_function_clean_and_covered_eV": [2.49, 3.8], "d_band_centre_of_the_clean_site_from_the_fermi_level_eV": {"Ti": 1.08}, "structure": {"about": "In Å, from the slab's nearest atom, with z along the outward normal.", "cell_ang": [[10.347, 0.0, 0.0], [-5.174, 8.961, 0.0], [0.0, 0.0, 31.0]], "adsorbate": ["C -2.80 0.13 3.29", "S -1.03 0.08 3.29", "O -0.57 0.44 4.59", "O -0.62 -1.18 2.71", "O -0.65 1.24 2.31", "H -3.12 1.11 3.64", "H -3.15 -0.65 3.97", "H -3.16 -0.06 2.27", "H -0.49 0.89 1.36"], "nearest_atoms_of_the_slab": ["N 0.00 0.00 0.00", "H 0.20 -0.58 0.82", "H -2.42 -1.63 0.96", "H -2.58 1.60 0.95", "H 0.02 3.03 0.96", "H -5.22 -0.01 0.96", "H 0.00 -2.96 0.96", "N 0.02 2.99 -0.06", "N -2.58 1.49 -0.06", "N -2.56 -1.51 -0.04", "Ti 0.87 1.48 -1.10", "Ti -1.71 -0.01 -1.11", "N -5.16 -0.01 -0.05", "H 2.58 1.46 0.97", "N 0.02 -2.99 -0.06", "N 2.60 1.48 -0.04", "Ti -1.70 2.99 -1.13", "H 2.56 -1.54 0.96", "Ti 0.89 -1.52 -1.17", "N -0.84 1.47 -2.34", "H -5.16 -3.02 0.97", "Ti -4.28 -1.50 -1.10", "H -5.18 2.99 0.97", "Ti -4.30 1.49 -1.12"]}}, "as_the_other_functionals_relaxed_it": {"rev-vdW-DF2": {"lattice_longer_by_percent": 0.1, "distance_from_its_H_to_Ti_ang": 2.84}, "vdW-DF2": {"lattice_longer_by_percent": 2.5, "distance_from_its_H_to_H_ang": 1.86}}, "orbital_levels_from_the_vacuum_eV": {"about": "An empty level within 1.2 eV of the vacuum is left out.", "r²SCAN+rVV10": {"free_adsorbate": {"highest_filled": -7.95}}}, "runs_below": "They are those on the slab with its adsorbate, and any that ran out of memory. The references' had like inputs, and are left out with their warnings. The first steps were stopped after six on purpose, which the DFT code can call a failure.", "run_times": ["relaxations with a learned potential, and not DFT (129 atoms): 41 s on one shared H100.", "search for poses with the learned potential PET-MAD-S 1.6.0 and D3 (129 atoms): 1,508 s on 16 vCPUs (AMD EPYC).", "r²SCAN+rVV10 first steps from several poses in the DFT code, 4 runs (129 atoms): 580 to 1,705 s each on 8 vCPUs (AMD EPYC, Intel Xeon).", "r²SCAN+rVV10 relaxation, 7 runs (129 atoms): 94 to 1,112 s each on 8 vCPUs (AMD EPYC, Intel Xeon).", "run in the DFT code that needed more memory, 2 runs: 398 to 632 s each on 8 vCPUs (AMD EPYC).", "r²SCAN+rVV10 single point (129 atoms): 364 s on 16 vCPUs (AMD EPYC).", "r²SCAN+rVV10 single point, 2 runs (129 atoms): 557 to 928 s each on 8 vCPUs (AMD EPYC, Intel Xeon).", "rev-vdW-DF2 relaxation, 2 runs (129 atoms): 304 to 332 s each on 8 vCPUs (AMD EPYC).", "rev-vdW-DF2 single point, 2 runs (129 atoms): 160 to 297 s each on 8 vCPUs (AMD EPYC, Intel Xeon).", "vdW-DF2 relaxation, 2 runs (129 atoms): 524 to 750 s each on 8 vCPUs (Intel Xeon).", "vdW-DF2 single point, 2 runs (129 atoms): 75 to 76 s each on 16 vCPUs (AMD EPYC)."]}